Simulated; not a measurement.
{"material": "amorphous La₂Hf₂O₇", "defect": "Ta in place of Hf", "method": "These results are calculated by density functional theory, in the hybrid HSE06 unless a key names another functional. The film is modelled by 6 periodic cells, with no surface, which were chosen from 8 for a low energy and a wide gap. First the learned potential PET-MAD-S 1.6 quenched them from the melt at about 80 K/ps, with springs to keep hot anions from pairing. r²SCAN then aged each by keeping whichever of over 100 local disturbances lowered it, and r²SCAN+rVV10 relaxed it to zero stress. Plain r²SCAN then relaxed its atoms once more. Each site is a random Hf atom of a cell. The film only relaxes about the defect, and isn't melted or annealed with it, so an impurity that was there during growth may be bonded otherwise. Our plane-wave PAW DFT code relaxed each charge at fixed volume and spin, first in r²SCAN (500 eV) from distorted starts and from the neighbouring charges' structures, and then in HSE06 (450 eV) from the best of those, at Γ. Spin–orbit coupling and zero-point motion are left out. Charged cells have Kumagai and Oba's correction, and vertical levels that of Gake et al., both in our own code, with the film's dielectric constants from perturbation theory in r²SCAN, at Γ in one to three of its cells.", "known_error": "In our tests, mostly on vacancies, H and main-group guests in oxides and nitrides, a site's thermodynamic level in HSE06 moved by 0.05 eV in VASP at the same structures (root mean square), by 0.2 in a cell four times as large, and by 0.2 with 60% more starts, which moved a mean of six sites by 0.1. Most hardly moved, and a few by 1 eV or more. Those starts moved HSE06's vertical levels by 0.4 eV, and formation energies in both HSE06 and r²SCAN by 0.2, apart from two sites in Si₃N₄. Where we compared them, HSE06's gaps of such cells lay from about 1.5 eV under measured ones (SiO₂ and AlN) to about 1 over (Nb₂O₅), so whether a level near an edge is in a real film's gap isn't settled.", "check_against_measurements": "In HSE06, eleven vertical levels in amorphous oxides were 0.9 eV from measured absorption, photoemission and detrapping energies (root mean square), which misses our bar of 0.6, though an absorption also has the attraction that these leave out. The error in a change was 1.2 eV, against 2.1 for predicting none. HSE06's thermodynamic levels in two silicate glasses failed against redox potentials in melts: under 80% of pairs were in order, and changes were worse than predicting none. A melt compensates each charge and these cells don't, and the errors follow the defect's charge, by about 1 eV for each unit.", "definitions": "A level is the Fermi level at which two relaxed charges are equal in energy, whatever barrier lies between them. A vertical level keeps the atoms of its first charge, and has no attraction between electron and hole. Each method's edges are its own highest filled and lowest empty levels of the same cell with nothing added. They can be tail states, and they and the film's own traps can lie on the miscoordinated atoms that a fast quench leaves. U is the level at which a charge gains an electron less that at which it loses one. It is given only at sites where every carrier is on or beside the defect, and the spin on the Ta changes in both steps with no bond between anions made or broken, so its mean needn't be the difference of the mean levels. A carrier counts as spread if under about half of it lies in a sphere of 15 atoms' volume. So small a cell can't hold a shallow, hydrogen-like state. A state with no unpaired electron is spin-restricted. Each method has its own state of each charge, which is the lowest that it found, except that one with a spread carrier has to be 0.7 eV lower to count, and one with a carrier trapped elsewhere 0.5 eV. Charges that weren't tried can be lower, as the film itself can trap further carriers. A bond is any contact within 0.45 Å of the covalent radii's sum that no third atom bridges at over 80°. Formation energies have the Fermi level at the method's own valence edge, and exchange atoms with bcc Ta and hcp Hf. They leave out what the glass itself gained, where undoing the defect shows a gain. If the Ta held all the change, its formal valence would be the charge plus 4.", "charges_tried": ["+1", "0", "−1"], "sites": 6, "levels": [{"charges": "+1/0", "above_valence_edge_in_hse06_ev": {"mean": 4.42, "standard_deviation": 0.23, "sites": 6}, "below_conduction_edge_in_hse06_ev": {"mean": 0.91, "standard_deviation": 0.32, "sites": 6}, "above_valence_edge_by_site_in_hse06_ev": [4.53, 4.7, 4.42, 4.32, 4.02, 4.52], "above_valence_edge_in_r2scan_ev": {"mean": 3.63, "standard_deviation": 0.21, "sites": 6}}, {"charges": "0/−1", "above_valence_edge_in_hse06_ev": {"mean": 4.41, "standard_deviation": 0.26, "sites": 6}, "below_conduction_edge_in_hse06_ev": {"mean": 0.92, "standard_deviation": 0.28, "sites": 6}, "above_valence_edge_by_site_in_hse06_ev": [4.8, 4.17, 4.44, 4.13, 4.62, 4.31], "above_valence_edge_where_all_carriers_are_on_or_beside_the_defect_in_hse06_ev": {"mean": 4.46, "standard_deviation": 0.26, "sites": 5}, "above_valence_edge_in_r2scan_ev": {"mean": 3.64, "standard_deviation": 0.23, "sites": 6}, "notes_on_hse06": ["At 1 of the 6 sites a carrier lies mainly on the film's atoms beyond the defect's first neighbours at charge −1, in a trap that the film has anyway or that the defect made."]}, {"charges": "+1/−1", "above_valence_edge_in_hse06_ev": {"mean": 4.41, "standard_deviation": 0.15, "sites": 6}, "below_conduction_edge_in_hse06_ev": {"mean": 0.92, "standard_deviation": 0.23, "sites": 6}, "above_valence_edge_by_site_in_hse06_ev": [4.67, 4.43, 4.43, 4.22, 4.32, 4.42], "above_valence_edge_where_all_carriers_are_on_or_beside_the_defect_in_hse06_ev": {"mean": 4.41, "standard_deviation": 0.17, "sites": 5}, "above_valence_edge_in_r2scan_ev": {"mean": 3.64, "standard_deviation": 0.13, "sites": 6}, "notes_on_hse06": ["At 1 of the 6 sites a carrier lies mainly on the film's atoms beyond the defect's first neighbours at charge −1, in a trap that the film has anyway or that the defect made."]}], "vertical_levels": [{"from_charge": "+1", "to_charge": "0", "above_valence_edge_in_hse06_ev": {"mean": 5.07, "sites": 1}, "below_conduction_edge_in_hse06_ev": {"mean": 0.38, "sites": 1}, "above_valence_edge_by_site_in_hse06_ev": [null, null, null, null, 5.07, null], "notes_on_hse06": ["At 5 of the 6 sites there is no value, as a carrier lay away from the defect, the orbital nearest the gap wasn't the defect's, the changed state wasn't found on it, or a calculation failed. The mean leaves such sites out."]}, {"from_charge": "0", "to_charge": "+1", "above_valence_edge_in_hse06_ev": {"mean": 3.14, "standard_deviation": 0.27, "sites": 6}, "below_conduction_edge_in_hse06_ev": {"mean": 2.19, "standard_deviation": 0.36, "sites": 6}, "above_valence_edge_by_site_in_hse06_ev": [3.47, 3.42, 3.16, 2.82, 2.89, 3.1]}, {"from_charge": "0", "to_charge": "−1", "above_valence_edge_in_hse06_ev": {"mean": 5.41, "standard_deviation": 0.2, "sites": 2}, "below_conduction_edge_in_hse06_ev": {"mean": 0.02, "standard_deviation": 0.17, "sites": 2}, "above_valence_edge_by_site_in_hse06_ev": [null, null, null, 5.27, 5.55, null], "notes_on_hse06": ["At 4 of the 6 sites there is no value, as a carrier lay away from the defect, the orbital nearest the gap wasn't the defect's, the changed state wasn't found on it, or a calculation failed. The mean leaves such sites out.", "At 1 of the 6 sites it lies within the conduction band."]}, {"from_charge": "−1", "to_charge": "0", "above_valence_edge_in_hse06_ev": {"mean": 3.06, "standard_deviation": 0.31, "sites": 5}, "below_conduction_edge_in_hse06_ev": {"mean": 2.3, "standard_deviation": 0.35, "sites": 5}, "above_valence_edge_by_site_in_hse06_ev": [3.43, null, 3.03, 2.58, 3.18, 3.06], "notes_on_hse06": ["At 1 of the 6 sites there is no value, as a carrier lay away from the defect, the orbital nearest the gap wasn't the defect's, the changed state wasn't found on it, or a calculation failed. The mean leaves such sites out."]}], "u_by_charge_in_hse06_ev": {"0": {"mean": 0.1, "standard_deviation": 0.34, "sites": 5}}, "states_in_hse06": [{"charge": "+1", "sites_where_it_is_the_lowest_of_the_charges_tried_somewhere_in_the_gap": 6, "sites_by_unpaired_electrons": {"0": 6}, "bonds_of_the_added_Ta": {"O": {"mean_number": 6.0, "mean_length_angstrom": 2.01}}, "formation_energy_in_r2scan_ev": {"mean": -0.61, "standard_deviation": 0.11, "sites": 6}}, {"charge": "0", "sites_by_where_its_carriers_lie": {"on or beside the defect": 6}, "sites_where_it_is_the_lowest_of_the_charges_tried_somewhere_in_the_gap": 3, "sites_by_unpaired_electrons": {"1": 6}, "sites_by_element_with_most_spin": {"Ta": 6}, "spin_on_the_added_Ta_where_the_state_has_unpaired_electrons": {"mean": 0.52, "standard_deviation": 0.12, "sites": 6}, "bonds_of_the_added_Ta": {"O": {"mean_number": 6.0, "mean_length_angstrom": 2.06}}, "formation_energy_in_r2scan_ev": {"mean": 3.02, "standard_deviation": 0.27, "sites": 6}}, {"charge": "−1", "sites_by_where_its_carriers_lie": {"on or beside the defect": 5, "some trapped elsewhere in the film": 1}, "sites_where_it_is_the_lowest_of_the_charges_tried_somewhere_in_the_gap": 6, "sites_by_unpaired_electrons": {"0": 5, "2": 1}, "sites_by_element_with_most_spin": {"Ta": 1}, "the_guests_spin_and_bonds_are_of": "the 5 of these sites with no carrier elsewhere", "spin_on_the_added_Ta_where_the_state_has_unpaired_electrons": {"mean": 1.01, "sites": 1}, "bonds_of_the_added_Ta": {"O": {"mean_number": 5.6, "mean_length_angstrom": 2.08}}, "formation_energy_in_r2scan_ev": {"mean": 6.67, "standard_deviation": 0.32, "sites": 6}}], "film": {"cells": 6, "atoms_in_a_cell": {"Hf": 20, "La": 20, "O": 70}, "atoms_of_all_its_cells_by_number_of_bonds_in_r2scan": {"Hf": {"5": 11, "6": 97, "7": 12}, "La": {"5": 4, "6": 22, "7": 49, "8": 41, "9": 4}, "O": {"2": 1, "3": 117, "4": 283, "5": 19}}, "density_in_r2scan_rvv10_g_per_cm3": 7.65, "static_dielectric_constant_in_r2scan": 21.95, "electronic_dielectric_constant_in_r2scan": 4.19, "gap_in_hse06_ev": 5.33, "gap_in_r2scan_ev": 4.24, "cells_found_to_trap_one_hole_stably_with_nothing_added_in_hse06": "6 of 6", "level_of_that_hole_above_valence_edge_in_hse06_ev": {"mean": 0.78, "standard_deviation": 0.09, "sites": 6}, "cells_found_to_trap_one_electron_stably_with_nothing_added_in_hse06": "6 of 6", "level_of_that_electron_above_valence_edge_in_hse06_ev": {"mean": 4.6, "standard_deviation": 0.2, "sites": 6}}, "run_times": ["a batch of r²SCAN relaxations in our DFT code, 70 runs (110 atoms): 16 to 668 s each on 16 vCPUs (AMD EPYC, Intel Xeon).", "a batch of HSE06 relaxations in our DFT code, 30 runs (110 atoms): 50 to 1,036 s each on 16 vCPUs (AMD EPYC).", "a batch of HSE06 single points in our DFT code, 6 runs (110 atoms): 55 to 493 s each on 16 vCPUs (AMD EPYC)."]}